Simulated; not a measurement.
{"formula": "Ba2Ag2HfSe5", "space_group": "C2/m", "property": "Seebeck coefficient against doping and temperature", "of": {"carriers": "electrons"}, "method": {"name": "Boltzmann equation at a constant relaxation time, on HSE06's bands with spin–orbit coupling, as our own script fitted them to its levels and r²SCAN's", "program": "The DFT code and BoltzTraP2 26.3.1", "known_error": "In our tests on 16 doped crystals with gaps under 1 eV in r²SCAN, it missed 66 measured coefficients by 20 μV/K in the median, and nine in ten by under 70. Our checks add no k-points between the lines that a note describes, so a value can occasionally be off by several times what they show, above all where many bands cross near an edge, as in a supercell."}, "notes": ["Each mass is that of one parabolic band with as many electrons and the same conductivity or Seebeck coefficient. Those are of the electrons alone, and count the undoped crystal's own among them.", "While one sign of carrier conducts, the coefficient depends on how the relaxation time changes with energy, and not on its length. The second set of values has scattering in proportion to the density of states, which in doped crystals missed measurements by more, nearly always falling short, and sometimes had the wrong sign.", "The highest power factor is sought among the dopings of 10¹⁷ to 10²¹ per cm³ that give the coefficient the carriers' own sign, and leave the Fermi level within 0.5 eV of the gap.", "Doping only moves the Fermi level in the static crystal's bands, which is crude at 10²¹ per cm³. Phonon drag and polarons are left out, and whether the crystal can be so doped or so heated isn't calculated.", "The remaining notes are on the crystal's structure and ground state.", "r²SCAN+rVV10 puts Cu's and Ag's filled d levels too high, so such a compound's gap is typically 0.6 to 1.1 eV too narrow, and can close."], "caution": "Some of these results are doubtful; see the notes after them.", "values": {"net_doping_per_cm3": [1e+18, 1e+19, 1e+20, 1e+21], "seebeck_coefficient_microvolt_per_K": {"300 K": [-440, -248, -97, -17], "600 K": [-538, -341, -159, -31], "900 K": [-508, -390, -200, -44]}, "seebeck_coefficient_with_scattering_by_density_of_states_microvolt_per_K": {"300 K": [-381, -192, -59, -23], "600 K": [-480, -286, -119, -38], "900 K": [-431, -342, -162, -47]}, "seebeck_coefficient_by_axis_microvolt_per_K": {"best conducting": {"300 K": [-444, -253, -102, -20], "600 K": [-544, -348, -165, -35], "900 K": [-538, -397, -207, -48]}, "second": {"300 K": [-434, -242, -90, 13], "600 K": [-526, -330, -146, 13], "900 K": [-505, -371, -178, 6]}, "third": {"300 K": [-412, -218, -45, null], "600 K": [-478, -281, -89, null], "900 K": [-85, -312, -124, null]}}, "conductivity_over_relaxation_time_1e18_per_ohm_m_s": {"300 K": [0.064, 0.63, 5.9, 43], "600 K": [0.059, 0.59, 5.6, 42], "900 K": [0.063, 0.55, 5.3, 41]}, "conductivity_over_relaxation_time_by_axis_1e18_per_ohm_m_s": {"best conducting": {"300 K": [0.14, 1.4, 14, 120], "600 K": [0.14, 1.4, 14, 110], "900 K": [0.15, 1.3, 13, 110]}, "second": {"300 K": [0.035, 0.34, 3.0, 11], "600 K": [0.03, 0.3, 2.7, 11], "900 K": [0.03, 0.26, 2.4, 10]}, "third": {"300 K": [0.014, 0.13, 0.83, null], "600 K": [0.0092, 0.089, 0.62, null], "900 K": [0.01, 0.062, 0.47, null]}}, "undoped_seebeck_coefficient_microvolt_per_K": {"600 K": -29, "900 K": -76}, "undoped_seebeck_coefficient_with_scattering_by_density_of_states_microvolt_per_K": {"600 K": 198, "900 K": 50}, "undoped_seebeck_coefficient_by_axis_microvolt_per_K": {"best conducting": {"600 K": -178, "900 K": -207}, "second": {"600 K": 530, "900 K": 415}, "third": {"600 K": -84, "900 K": -59}}, "undoped_conductivity_over_relaxation_time_1e18_per_ohm_m_s": {"600 K": 0.001, "900 K": 0.029}, "undoped_conductivity_over_relaxation_time_by_axis_1e18_per_ohm_m_s": {"best conducting": {"600 K": 0.0021, "900 K": 0.059}, "second": {"600 K": 0.00059, "900 K": 0.015}, "third": {"600 K": 0.00042, "900 K": 0.012}}, "undoped_carriers_of_each_sign_per_cm3": {"600 K": 8700000000000000.0, "900 K": 2.8e+17}, "fermi_level_above_the_conduction_band_bottom_eV": {"300 K": [-0.06, 0.0, 0.11, 0.47], "600 K": [-0.19, -0.07, 0.08, 0.47], "900 K": [-0.33, -0.16, 0.05, 0.47]}, "conductivity_mass_in_electron_masses": {"300 K": [0.44, 0.45, 0.48, 0.66], "600 K": [0.48, 0.48, 0.5, 0.67], "900 K": [0.51, 0.51, 0.53, 0.69]}, "seebeck_mass_in_electron_masses": {"300 K": [0.66, 0.67, 0.75, 0.56], "600 K": [0.7, 0.71, 0.72, 0.52], "900 K": [0.7, 0.7, 0.69, 0.49]}, "highest_power_factor_over_relaxation_time_1e10_W_per_m_K2_s": {"300 K": 5.6, "600 K": 14, "900 K": 22}, "doping_at_that_power_factor_per_cm3": {"300 K": 7e+19, "600 K": 1e+20, "900 K": 2e+20}, "seebeck_coefficient_at_that_power_factor_microvolt_per_K": {"300 K": -113, "600 K": -148, "900 K": -159}, "gap_of_these_bands_eV": 0.85}, "structure": {"cell": {"a": 13.475, "b": 4.13, "c": 10.857, "beta": 119.36}, "sites": [["Ag", "4i", 0.3406, 0, 0.5734], ["Ba", "4i", 0.1528, 0, 0.7421], ["Hf", "2a", 0, 0, 0], ["Se", "2d", 0, 0.5, 0.5], ["Se", "4i", 0.1587, 0, 0.272], ["Se", "4i", 0.3917, 0, 0.0482]], "relaxed_in": "r²SCAN+rVV10", "starting_structure": "a calculated one, made by putting other elements into a structure from the Materials Project or the Crystallography Open Database and relaxing it with the learned potential PET-OMat"}, "ground_state": {"method": "r²SCAN+rVV10", "program": "dft", "energy_above_hull_meV_per_atom": 30, "magnetic_order": "none"}, "notes_on_the_results": {"notes": ["The bands are r²SCAN's, corrected by a fit to HSE06's own levels at 41 k-points. Near the edges the fit misses a point that is left out of it by about 2 meV, on average.", "The bands have a gap of 0.85 eV, against a gap of 0.43 eV in r²SCAN with spin–orbit coupling. HSE06 was made self-consistent on a thin k-mesh, which can widen a narrow gap by about 0.05 eV.", "Within 0.3 eV of their bottom, the conduction bands have minima at the zone-boundary point k = (1, 0, 0) (one valley). Here k is in the reciprocal axes of the conventional cell. Valleys with a barrier of under 15 meV between them count as one. Where two bands cross, the interpolation can make the crossing look like a valley.", "The sums count the calculated bands' states within 1.2 eV of the band edges, with BoltzTraP2's limit on the Fermi function's argument (fd._FD_XMAX) set to 60. For the second set, our script finds the mean squared velocity at each energy in bins of 0.005 meV, on up to eight randomly shifted k-meshes.", "BoltzTraP2 interpolated the bands from 594 k-points that symmetry leaves distinct, and misses further points near the edges by about 1 meV. The crystal's lattice planes lie up to 9.5 Å apart, so each k-point near a band edge was put on a line of 12 across the zone, at right angles to those planes. As a check, the sums were repeated with lines of half as many, and with a Fourier series that is smoother from one line to the next, each time with other random shifts. That changes the given tables of Seebeck coefficients and conductivities by 2% or less, with a coefficient's size taken as at least 86 μV/K and at most 500. The values along an axis are null wherever it conducts under 2% as well as the best, since the fit's errors of a few meV can exceed the bands' own dispersion along it.", "The undoped crystal's own electrons and holes change the coefficient by 10 μV/K or more up to 10¹⁸ per cm³ at 900 K, and the second set's often at heavier doping and lower temperature too. Those values hang on the gap, and on giving electrons and holes the same relaxation time.", "The undoped values hang on the gap, and the coefficient above all on the assumption that electrons and holes have the same relaxation time. At 600 and 900 K the two sets disagree even in its sign, so the bands alone don't settle it. At 600 K they hold only for a perfect crystal, since a real one's defects can outnumber so few carriers. At 300 K so few carriers cross the gap that they aren't given.", "The values without an axis are for grains of all orientations side by side. In so low a symmetry the axes are the conductivity's principal ones, which are found anew at each doping and temperature. It can conduct under 5% as well along the third as it does at best, so the coefficient there is of little use, and a few carriers of the other sign can set it."]}, "run_times": {"this_property": ["r²SCAN single point, 2 runs (10 atoms): 13 s (36 k-points) and 18 s (144 k-points) on 4 vCPUs (AMD EPYC).", "r²SCAN single point with band energies (10 atoms, 108 k-points, bands at 157 k-points): 16 s on 16 vCPUs (AMD EPYC).", "r²SCAN single point with band energies, 2 runs (10 atoms, 108 k-points): 21 s (bands at 10 k-points) and 26 s (bands at 27 k-points) on 4 vCPUs (AMD EPYC).", "r²SCAN+SOC single point with band energies, 7 runs (10 atoms, 80 k-points): from 22 s (bands at 11 k-points) to 43 s (bands at 82 k-points) on 16 vCPUs (AMD EPYC), summing to 3.8 min.", "Gaussian-process model of a hybrid's correction to the bands, 3 runs: 1 to 2 s each on 4 vCPUs (AMD EPYC), summing to 4 s.", "HSE06+SOC single point with band energies, 4 runs (10 atoms, 24 k-points, light settings): from 66 s to 81 s (both of those: bands at 6 k-points) on 32 vCPUs (AMD EPYC), summing to 4.9 min.", "r²SCAN+SOC single point with band energies, 3 runs (10 atoms, 80 k-points, bands at 79 k-points): 56 to 80 s each on 16 vCPUs (Intel Xeon), summing to 3.2 min.", "BoltzTraP2, band interpolation and Boltzmann transport, 3 runs (10 atoms, 6 bands): from 11 s to 13 s (both of those: 594 irreducible k-points) on 4 vCPUs (AMD EPYC), summing to 36 s.", "BoltzTraP2, band interpolation and search for valleys (10 atoms, 6 bands, 363 irreducible k-points): 5 s on 4 vCPUs (AMD EPYC).", "Together these used 4.7 vCPU-hours."]}}